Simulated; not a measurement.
{"formula": "Y6Fe2Cu", "space_group": "Immm", "property": "electric field gradients and quadrupole couplings", "method": {"name": "r²SCAN", "program": "dft", "known_error": "In our tests on 74 crystals, none a known magnet or with a U, 83 quadrupole couplings lay typically 10% from the measured ones, but small ones can be far off, and in four salts with nearly degenerate d orbitals Fe's Mössbauer splittings were mostly 1.6 to 3 times too large."}, "notes": ["The gradients are for atoms at rest. Vzz is the tensor's principal value of largest size. A coupling is the size of eQVzz/h, for the isotope's tabulated quadrupole moment Q (Stone, IAEA, INDC(NDS)-0833, 2021). A site's number counts its element's sites in the structure's order.", "The gradients are those of the magnetic state, whose order, uneven filling of the orbitals or slight distortion can give a site a gradient or an asymmetry that the structure's symmetry forbids. Where it makes a site's atoms differ, the largest is given. An NQR line leaves out the hyperfine field of that order, which would split it.", "The remaining notes are on the crystal's structure and ground state.", "r²SCAN puts the magnetic metals Cr, Fe and Co too low in energy beside many of their compounds, so one that has been made can seem unstable, most of all where that element is among its competing phases.", "r²SCAN can give a metal moments that are too large, or that the real one lacks, and can choose the wrong order."], "caution": "Some of these results are doubtful; see the notes after them.", "values": {"sites": {"Y1": {"Vzz_1e21_V_per_m2": 4.63, "asymmetry": 0.8}, "Y2": {"Vzz_1e21_V_per_m2": -1.68, "asymmetry": 0.74}, "Y3": {"Vzz_1e21_V_per_m2": -4.65, "asymmetry": 0.61}, "Fe1": {"Vzz_1e21_V_per_m2": -3.17, "asymmetry": 0.25}, "Fe2": {"Vzz_1e21_V_per_m2": -1.53, "asymmetry": 0.41}, "Cu1": {"Vzz_1e21_V_per_m2": -3.02, "asymmetry": 0.2, "Vzz_axis": "along a", "isotope": "63Cu", "quadrupole_coupling_size_MHz": 16.0, "highest_NQR_line_MHz": 8.07}, "Cu2": {"Vzz_1e21_V_per_m2": 2.67, "asymmetry": 0.93, "Vzz_axis": "along b", "isotope": "63Cu", "quadrupole_coupling_size_MHz": 14.2, "highest_NQR_line_MHz": 8.06}}}, "structure": {"cell": {"a": 9.699, "b": 9.403, "c": 9.894}, "sites": [["Y", "8l", 0, 0.3082, 0.246], ["Y", "8m", 0.1987, 0, 0.1823], ["Y", "8n", 0.2669, 0.321, 0], ["Fe", "4g", 0, 0.1244, 0], ["Fe", "4i", 0, 0, 0.3903], ["Cu", "2b", 0, 0.5, 0.5], ["Cu", "2d", 0.5, 0, 0.5]], "relaxed_in": "r²SCAN", "starting_structure": "a guess, made by putting other elements into a known structure and scaling its cell"}, "ground_state": {"method": "r²SCAN", "program": "dft", "energy_above_hull_meV_per_atom": 100, "magnetic_order": "antiferromagnetic"}, "notes_on_the_results": {"notes": ["By Löwdin's projections, Cu1's d orbitals hold 9.71 electrons, and dxy + dx²−y² − (dxz + dyz)/2 − dz² is −0.01, with z along the axis of Vzz; Cu2's d orbitals hold 9.70 electrons, and dxy + dx²−y² − (dxz + dyz)/2 − dz² is +0.02, with z along the axis of Vzz. These counts move charge from anions to cations, so they compare only between sites with like neighbours, and to about 0.03 electron. A positive imbalance makes Vzz more positive, but uneven p orbitals, which aren't counted, often outweigh it.", "At Y1, Y2, Y3, Fe1 and Fe2, a coarser mesh of k-points may change the gradient by up to a quarter, or by 0.04 × 10²¹ V/m² where it is small.", "Where the asymmetry is near 1, Vzz's sign and axis say little."]}, "run_times": {"this_property": ["r²SCAN single point with electric field gradients, 2 runs (36 atoms, spin-polarised): 6.3 min (54 k-points) and 9.3 min (108 k-points) on 16 vCPUs (Intel Xeon).", "r²SCAN single point (36 atoms, 96 k-points, spin-polarised): 12 min on 16 vCPUs (Intel Xeon).", "Together these used 7.3 vCPU-hours."]}}